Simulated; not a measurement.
{"formula": "Ba2MoO5", "space_group": "Pna2_1", "property": "quasiparticle band gap", "method": {"name": "G₀W₀ from r²SCAN, without phonons or spin–orbit coupling, but for the values that name the coupling", "program": "dft", "known_error": "In our tests on 47 oxides of early transition metals, G₀W₀ from r²SCAN was nearly always too wide: by 0.3 eV on average against ten band gaps, and by 1.2 against 37 edges of absorption. With Ti, V or Cr that is probably partly because our basis is incomplete."}, "notes": ["For the gap with spin–orbit coupling, each band edge is moved as the coupling moves it in r²SCAN.", "Excitons absorb light below this gap: by some tens of meV in a covalent semiconductor, by up to several tenths of an eV in an oxide, and by 1 to 4 eV where molecular ions or separate groups, such as NO₂⁻ or VO₄³⁻, hold them.", "The DFT code gives the quasiparticle levels, and our own scripts extrapolate them in plane waves and k-points and interpolate them onto a denser mesh of k-points.", "Coordinates of k are in the reciprocal axes of the conventional cell."], "caution": "Some of these results are doubtful; see the notes after them.", "values": {"band_gap_eV": 4.61, "gap_type": "direct, or nearly so", "valence_top_at": "zone-boundary point k = (0, 0.5, 0.5)", "conduction_bottom_at": "zone-boundary point k = (0, 0.5, 0.5)", "least_direct_gap_eV": 4.61, "numerical_error_eV": 0.06, "quasiparticle_weight_at_valence_top": 0.74, "quasiparticle_weight_at_conduction_bottom": 0.79, "gap_between_the_same_states_in_r²SCAN_eV": 3.16, "gap_between_the_same_states_with_bare_exchange_eV": 13.4, "band_gap_with_spin_orbit_eV": 4.61, "least_direct_gap_with_spin_orbit_eV": 4.61}, "structure": {"cell": {"a": 7.474, "b": 11.373, "c": 5.825}, "sites": [["Ba", "4a", 0.0228, 0.2123, 0.0045], ["Ba", "4a", 0.1898, 0.4158, 0.5], ["Mo", "4a", 0.1894, 0.0692, 0.5054], ["O", "4a", 0.0138, 0.0029, 0.7158], ["O", "4a", 0.0354, 0.1958, 0.4754], ["O", "4a", 0.1638, 0.6192, 0.2282], ["O", "4a", 0.182, 0.6138, 0.7467], ["O", "4a", 0.2249, 0.4101, 0.9716]], "relaxed_in": "r²SCAN", "starting_structure": "a guess, made by putting other elements into another crystal's structure, and relaxing or resizing it with learned potentials"}, "ground_state": {"method": "r²SCAN", "program": "dft", "energy_above_hull_meV_per_atom": 0, "band_gap_eV": 3.15, "magnetic_order": "none"}, "notes_on_the_results": {"notes": ["Other k-points, in another valley or along a flat band, lie so near an edge in energy that whether the gap is direct is too close to tell. Taken at face value, the valence band is about as high at the zone-boundary point k = (0, 0, 0.5) as at the zone-boundary point k = (0, 0.5, 0.5).", "In r²SCAN the valence-band top is at a point near k = (0, 0, 0.42), where G₀W₀'s band is too near its own top to tell which is higher.", "In r²SCAN the conduction-band bottom lies elsewhere, at a point near k = (0.5, 0.5, 0.06). G₀W₀ puts the band there 0.05 eV above its own bottom.", "On 16 k-points, with the screening and the empty bands cut off at 100 eV, G₀W₀'s gap is an unconverged 4.49 eV. Extrapolating the mesh, from 6 and 16 points, changes that by 0.00 eV. Extrapolating the basis, by runs with harder PAW files and cutoffs of up to 260 eV on a coarser mesh, and by a remainder that is fitted to higher cutoffs in small cells, changes it by +0.13 eV. The numerical error is about ±0.06 eV, mostly from the basis.", "Spin–orbit coupling changes r²SCAN's gap by under 0.02 eV."]}, "run_times": {"this_property": ["G₀W₀@r²SCAN quasiparticle energies with their ground state, 3 runs (32 atoms): from 52 s (2 k-points, 2,511 bands, 165 eV screening cutoff) to 2.6 min (6 k-points, 1,252 bands, 100 eV screening cutoff) on 16 vCPUs, summing to 5.8 min.", "G₀W₀@r²SCAN quasiparticle energies with their ground state, 2 runs (32 atoms, 2 k-points): 1.7 min (1,252 bands, 100 eV screening cutoff) and 2.0 min (1,338 bands, 105 eV screening cutoff) on 4 vCPUs (Intel Xeon).", "G₀W₀@r²SCAN quasiparticle energies with their ground state (32 atoms, 2 k-points, 4,842 bands, 260 eV screening cutoff): 5.1 min on 60 vCPUs (Intel Xeon).", "r²SCAN single point with band energies, 2 runs (32 atoms, 16 k-points): 31 s (bands at 4 k-points) and 45 s (bands at 3 k-points) on 4 vCPUs (Intel Xeon).", "r²SCAN+SOC single point with band energies (32 atoms, 16 k-points, with a search for the band edges over many further k-points): 62 s on 16 vCPUs (Intel Xeon).", "Together these used 7.3 vCPU-hours."]}}